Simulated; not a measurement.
{"subject": "Segregation of Ru in place of Ni to the (101) twin boundary of NiSi (MnP type)", "series": ["Guests in place of Ni at the (101) twin boundary of NiSi (MnP type), in which the guest changes", "Ru in place of Ni at the grain boundaries of NiSi (MnP type), in which the boundary changes"], "method": "Plane-wave PAW r²SCAN, at a cutoff of 480 eV, with no spin–orbit coupling, zero-point energy or entropy. The periodic cell has 224 sites and one guest for every 1.01 nm² of the boundary, 10.1 Å from its images. Its size is fixed, and its second boundary, whose atoms are held, is 13.3 Å away. The learned potential PET-MAD proposed forms at the boundary from 46 starts. r²SCAN relaxed 6 of those forms, mostly the likeliest to be lowest. The perfect crystal, in a cell of 96 sites, was searched likewise. Throughout, the perfect crystal included, the guest replaces one Ni atom. It may prefer another sort of site, which isn't compared here. The boundary has more symmetry than the whole cell, so some of the forms that were relaxed may be near copies. Only the lowest of any that match is listed. A guest beside a vacancy wasn't tried, and a large one may lie lower there. Relaxations ran to 0.015 eV/Å, looser than the program's default, on 4 k-points with a Gaussian smearing of 0.25 eV. Each energy is a single point on 21 k-points, at a smearing of 0.15 eV, with a search for lower electronic states, extrapolated to no smearing. In those the program solves a few k-points and interpolates to the rest, which isn't its default, and the search's trials take a coarser mesh. The other cells' meshes are about as dense. The other methods are such single points on r²SCAN's lowest structures, scaled to their own volume of NiSi: PBEsol (360 eV, lengths × 0.9978) and RPBE (360 eV, lengths × 1.0162). Neighbours are an element's atoms up to 1.25 times as far as its nearest. A segregation energy is a form's energy less that of the guest's lowest form in the perfect crystal, so a negative one means that the boundary binds it. Whether the guest would dissolve or precipitate isn't tested.", "known_errors": "In our tests on 6 cases in conducting compounds, twice the area moved the lowest segregation energy by 0.03 eV on average (3% of the mean size, and at most 0.05 eV), and the change in the work of separation by 0.02 eV on average (2% of the mean size, and at most 0.03 eV). Harder searches on other potentials found a form over 0.05 eV lower, in the bulk or at the boundary, in 1 of 20 random cases, and on the faces in 1 of 20. The wider cells were of NiAl, RuAl and TiN, the searches were in those, ZrN and TaN, and neither had a silicide or an antisite.", "lab_check": "Too few measurements could be compared to pass or fail our segregation energies in conducting compounds. Against the only one, a loosely measured free energy in NiAl, r²SCAN bound the guest too strongly, by 438% of the measured size.", "clean_boundary": {"method": "r²SCAN", "crystal": "MnP type", "disorientation_deg": 85.01, "energy_J_m2": 0.573, "excess_volume_A": 0.15, "work_of_separation_J_m2": 3.5, "roomiest_hole_radius_A": 2.06, "roomiest_hole_radius_in_the_bulk_A": 1.93, "repeat_in_coincidence_cells": 2, "found_by": "A search of 978 trials on interatomic potentials, ranked by the learned PET-MAD, varied the grains' slide, the boundary's number of atoms and its repeat, at the crystal's composition. r²SCAN relaxed the lowest candidates, and this is the lowest of those that ended soundly, or the simplest that ties with it."}, "in_the_perfect_crystal": [{"form": "in place of Ni", "r²SCAN": {"site_without_the_guest": {"neighbours": "6 Si at a mean 2.34 Å and 4 Ni at a mean 2.67 Å", "Voronoi_volume_A3": 11.5}, "guest_to_neighbours_A": {"Si": [2.31, 2.35, 2.35, 2.4, 2.41, 2.41], "Ni": [2.68, 2.7, 2.75, 2.75, 3.35]}, "guest_Voronoi_volume_A3": 12.0, "largest_move_of_the_host_A": 0.07, "guest_Bader_charge_e": -1.09}}], "at_the_boundary": [{"form": "in place of Ni, 1.7 Å from the plane", "r²SCAN": {"site_without_the_guest": {"neighbours": "6 Si at a mean 2.32 Å and 4 Ni at a mean 2.75 Å", "Voronoi_volume_A3": 11.7}, "guest_to_neighbours_A": {"Si": [2.31, 2.35, 2.37, 2.39, 2.4, 2.4], "Ni": [2.65, 2.72, 2.73, 2.99]}, "guest_Voronoi_volume_A3": 12.4, "largest_move_of_the_host_A": 0.1, "guest_Bader_charge_e": -1.15, "segregation_energy_eV": 0.12}}, {"form": "in place of Ni, 1.8 Å from the plane", "r²SCAN": {"site_without_the_guest": {"neighbours": "6 Si at a mean 2.33 Å and 3 Ni at a mean 2.73 Å", "Voronoi_volume_A3": 11.8}, "guest_to_neighbours_A": {"Si": [2.38, 2.38, 2.39, 2.4, 2.43, 2.43, 2.8], "Ni": [2.8, 2.8, 2.81, 3.35, 3.35]}, "guest_Voronoi_volume_A3": 12.6, "largest_move_of_the_host_A": 0.25, "guest_Bader_charge_e": -1.05, "segregation_energy_eV": 0.21}}, {"form": "in place of Ni, 0.3 Å from the plane (the roomiest site)", "r²SCAN": {"site_without_the_guest": {"neighbours": "5 Si at a mean 2.34 Å and 5 Ni at a mean 2.67 Å", "Voronoi_volume_A3": 12.2}, "guest_to_neighbours_A": {"Si": [2.32, 2.37, 2.39, 2.4, 2.45], "Ni": [2.63, 2.63, 2.73, 2.81, 2.84]}, "guest_Voronoi_volume_A3": 12.8, "largest_move_of_the_host_A": 0.14, "guest_Bader_charge_e": -0.82, "segregation_energy_eV": 0.32}}], "lowest_form": {"segregation_energy_eV": {"r²SCAN": 0.12, "PBEsol": 0.11, "RPBE": 0.11}, "agreement": "The methods agree on the sign. In r²SCAN, PBEsol and RPBE the guest prefers the bulk. They span 0.01 eV, or 8% of the largest."}, "cohesion": {"method": "The cell is parted at the weakest cut that was found for the clean boundary (others may be as weak) by 13 Å of vacuum, with a dipole correction, and relaxed. The change in the work of separation is the guest's energy on the faces less that in its lowest form at the boundary (Rice and Wang's measure), so a positive one strengthens it and a negative one embrittles it. This is ideal brittle parting, with no plasticity, and it matters only as far as the guest gathers there. r²SCAN relaxed 3 of the potential's forms on the faces.", "lab_check": "Too few measurements could be compared to pass or fail our changes to cohesion in conducting compounds. r²SCAN had the right sign for 0 of 2 guests that mechanical tests find to strengthen NiAl's boundaries, or for 2 of 2 with the guest left where the cut finds it. No other compound was checked.", "doubts": ["Some of these results are doubtful; see the notes after them."], "with_the_guest_in_its_lowest_form_on_or_just_under_either_face": {"form": "in place of Ni, 2.0 Å beneath the outermost plane of a face that ends in Ni and Si", "r²SCAN": {"site_without_the_guest": {"neighbours": "7 Si at a mean 2.43 Å and 5 Ni at a mean 3.06 Å", "Voronoi_volume_A3": 13.4}, "guest_to_neighbours_A": {"Si": [2.36, 2.36, 2.45, 2.45, 2.53, 2.54, 2.65], "Ni": [2.82, 3.03, 3.03, 3.27, 3.27, 3.34, 3.34]}, "guest_Voronoi_volume_A3": 14.8, "largest_move_of_the_host_A": 0.22, "guest_Bader_charge_e": -0.88, "change_in_work_function_eV": -0.06}}, "with_the_guest_left_where_that_cut_finds_it": "That cut misses the guest, which stays 2.0 Å under a face.", "notes_on_the_results": {"doubts": ["So its faces are metastable, and the value of a guest that disturbs them is unsure by up to about 1.3 eV."]}}, "structure": {"about": "The lowest form at the boundary, relaxed in r²SCAN, in Å, from the guest outwards. The boundary is normal to z.", "cell": [[6.689, 7.559, 0.0], [-6.689, 7.559, 0.0], [0.0, 0.0, 26.658]], "atoms": "Ru 0.00 0.00 0.00; Si -1.51 -0.33 -1.71; Si 0.18 2.34 -0.14; Si 1.88 -0.35 1.39; Si 1.84 -0.25 -1.51; Si -1.49 -1.10 1.52; Si 0.18 -2.21 -0.92; Ni 0.48 1.56 2.08; Ni 0.17 1.28 -2.40; Ni 0.46 -2.33 1.35; Ni -2.99 -0.03 -0.03; Si -1.46 2.77 1.87; Ni 3.69 -0.03 -0.02; Ni -1.47 0.10 3.47; Si 0.21 -1.50 3.51; Ni -1.50 -2.54 -2.49; Si -1.50 2.83 -2.16; Si -3.13 2.29 -0.16; Si -3.15 -2.20 -0.91; Ni 1.86 -2.47 -2.48; Ni -1.49 -3.68 -0.12; Si 1.85 2.81 -2.22; Ni 1.88 0.07 3.60; Ni -3.16 1.25 -2.38; Ni 3.30 1.50 2.03; Ni 1.87 -3.71 -0.24; Ni -1.50 -0.27 -3.91; Ni -1.49 3.93 -0.11; Si 3.53 2.28 -0.15; Ni 3.29 -2.27 1.33; Si 3.52 -2.17 -0.91; Ni -3.41 1.51 2.01; Ni 1.86 -0.27 -3.83; Ni 1.88 3.86 -0.24; Ni -3.43 -2.29 1.34; Si 1.88 3.43 1.98; Ni 3.51 1.23 -2.35; Si 0.18 -1.85 -4.02; Si 0.21 1.58 4.30; Si 0.19 1.24 -4.64; Si -3.14 -1.50 3.51; Si 1.88 -4.14 1.97; Si -4.80 -0.34 1.35; Si -4.80 -0.26 -1.52; Ni 0.08 3.75 3.40; Ni 0.08 -3.82 3.38; Ni 0.18 3.45 -3.80; Si 3.55 -1.50 3.50; Si 0.19 -5.27 -0.15; Si -1.46 -4.80 1.88; Si -3.16 -1.86 -4.03; Si 0.20 5.37 -0.91; Si -1.49 -4.78 -2.16; Ni 0.48 5.28 1.33; Si 5.22 -0.28 -1.64; Si -3.14 1.58 4.26; Si 5.22 -1.03 1.47; Si 1.87 -4.74 -2.22; Ni 0.18 -4.11 -3.80; Si 3.53 -1.84 -4.01; Si -3.15 1.26 -4.64; Si 3.55 1.58 4.27; Si -1.47 -0.98 5.52; Ni -1.48 5.08 -2.47; Ni -3.01 3.74 3.37; Ni -3.01 -3.81 3.38; Si 3.53 1.24 -4.62; Si 1.88 -0.98 5.57; Ni 1.87 5.10 -2.47; Ni -4.81 0.07 3.57; Ni -3.15 3.46 -3.80; Ni -1.48 1.27 5.82; Ni -4.82 -0.26 -3.84; Ni 3.53 3.44 -3.79; Ni 0.21 -2.54 5.71; Ni 5.22 0.11 3.46; Ni 1.88 1.31 5.83; Si -1.47 3.48 5.00; Si 1.88 3.52 4.88; Si -1.48 -1.30 -6.00; Si 1.86 -1.29 -5.96; Ni 0.47 -6.06 2.02; Si -1.48 3.17 -5.37; Ni -1.49 0.97 -6.22; Ni 5.21 -0.26 -3.87; Si 1.86 3.17 -5.37; Ni 1.87 0.97 -6.20; Si 1.88 -4.05 4.87; Si -1.46 -4.08 4.99; Ni -6.62 -0.03 -0.03; Ni 0.22 -6.32 -2.36; Ni 0.19 -2.88 -6.16; Si 0.19 5.71 -4.02; Ni -3.14 -2.54 5.71; Si 0.20 6.06 3.50; Si -1.48 -4.39 -5.37; Ni 0.20 -0.33 7.14; Si 1.86 -4.38 -5.36; Ni 3.54 -2.54 5.71; Si 0.21 -5.98 4.26; Si -4.82 -0.98 5.56; Ni -3.16 -2.89 -6.13; Ni 0.19 -0.67 -7.52; Ni 0.21 5.01 5.70; Si 0.20 1.93 7.37; Ni 3.53 -2.88 -6.12; Si 5.22 -0.98 5.51; Ni -4.81 1.31 5.81; Ni 0.19 4.68 -6.16; Si -4.83 -1.29 -5.97; Ni -3.14 -0.33 7.13; Si 0.20 -6.32 -4.63; Ni -4.82 0.97 -6.20; Ni 5.22 1.27 5.81; Si 0.19 1.62 -7.78; Ni 3.56 -0.33 7.14; Si 5.21 -1.30 -5.98; Ni 5.20 0.97 -6.20; Ni -1.47 3.52 7.22; Ni -3.16 -0.64 -7.53; Ni 1.88 3.52 7.19; Si -3.15 1.94 7.36; Ni 3.53 -0.64 -7.52; Si 0.20 -2.54 7.98; Si 3.55 1.94 7.36; Ni -1.47 -4.04 7.22; Ni -1.48 3.18 -7.64; Ni 1.87 -4.04 7.18; Ni 1.86 3.18 -7.64; Si -3.16 1.62 -7.83; Si 3.54 1.61 -7.83; Si -1.47 -0.61 8.71; Ni -1.48 -4.38 -7.63; Si 1.87 -0.60 8.70; Si -3.15 -2.53 7.97; Si 0.19 -2.88 -8.47; Ni 1.86 -4.38 -7.63; Si 3.54 -2.53 7.97; Si -1.48 -0.94 -9.07; Si 0.20 -5.63 7.37; Si 1.86 -0.94 -9.07; Si -3.15 -2.84 -8.35; Si 0.20 5.02 7.97; Si 3.54 -2.84 -8.35; Ni 0.20 0.90 9.50; Si 0.19 4.68 -8.47; Si -1.47 2.48 9.32; Ni 0.20 0.57 -9.75; Si 0.19 -5.94 -7.77; Si 1.87 2.49 9.31; Si -4.82 -0.61 8.70; Ni -3.15 0.90 9.46; Ni -1.48 -2.81 9.55; Ni 1.88 -2.81 9.54; Ni 3.55 0.90 9.46; Ni 0.20 7.22 7.14; Si -1.48 2.13 -9.84; Si 5.22 -0.61 8.71; Ni 0.19 6.89 -7.52; Si 1.87 2.13 -9.84; Si -4.83 -0.94 -9.08; Ni -3.15 0.53 -9.88; Si 5.21 -0.94 -9.07; Ni 3.54 0.53 -9.88; Ni -1.61 -3.11 -9.96; Ni 2.00 -3.11 -9.96; Si -1.47 -5.08 9.32; Si 1.87 -5.07 9.31; Ni -1.48 4.75 9.55; Ni 1.88 4.75 9.54; Ni -1.61 4.45 -9.96; Ni 2.00 4.45 -9.96; Ni -1.47 -0.60 10.98; Ni 1.86 -0.60 10.98; Ni 0.20 3.11 10.86; Si 0.20 -2.16 11.12; Si -1.48 -5.43 -9.84; Si 1.87 -5.42 -9.84; Ni -1.21 -0.86 -11.31; Ni 1.60 -0.86 -11.31; Ni 0.20 -6.66 9.50; Si 0.19 -2.78 -11.36; Ni 0.20 -4.45 10.86; Ni -3.15 3.14 10.87; Si -3.15 -2.16 11.17; Si 0.20 0.90 11.81; Ni 3.54 3.14 10.87; Si 3.54 -2.16 11.17; Ni 0.20 -6.99 -9.75; Si 0.19 1.00 -11.96; Ni -4.83 -0.60 10.97; Si -3.15 -2.12 -11.45; Si -3.15 0.94 11.69; Ni 5.22 -0.60 10.98; Si 3.54 -2.12 -11.45; Si 3.54 0.94 11.69; Si 0.19 4.78 -11.36; Si 0.20 5.39 11.12; Si -3.15 1.66 -11.87; Ni -1.21 2.92 -12.00; Ni -5.09 -0.86 -11.31; Ni 1.60 2.92 -12.00; Si 3.54 1.66 -11.87; Ni 5.48 -0.86 -11.31; Si -1.47 2.84 12.42; Si 1.86 2.84 12.42; Ni -1.21 -4.64 -12.00; Ni 1.60 -4.64 -12.00; Si -1.48 -1.65 13.18; Si -1.47 -4.72 12.42; Si 1.87 -1.65 13.18; Ni -1.61 0.67 13.30; Si 1.86 -4.72 12.42; Ni 2.00 0.67 13.30; Ni 0.20 -3.21 13.09; Si 0.20 -6.66 11.81; Si 0.19 -6.56 -11.96; Ni 0.20 4.35 13.09; Ni -3.15 -3.25 13.22; Ni 3.54 -3.25 13.22; Ni -4.69 0.67 13.30; Si -4.82 -1.65 13.18; Ni 5.08 0.67 13.30; Si 5.21 -1.65 13.18"}, "run_times": ["relaxations with the learned potential PET-MAD, which propose the guest's sites, 3 runs (96 to 224 atoms): 137 to 534 s each on 16 vCPUs (AMD EPYC, Intel Xeon).", "r²SCAN relaxation, 2 runs (96 atoms): 98 to 163 s each on 8 vCPUs (AMD EPYC).", "r²SCAN single point, with a search for lower electronic states, in the DFT code, 2 runs (96 atoms): 336 to 455 s each on 8 vCPUs (AMD EPYC).", "PBEsol stresses of the perfect crystal, for its lattice, in the DFT code (8 atoms): 54 s on 16 vCPUs (AMD EPYC).", "PBEsol single point, with a search for lower electronic states, in the DFT code, 2 runs (96 atoms): 165 to 250 s each on 8 vCPUs (AMD EPYC).", "RPBE stresses of the perfect crystal, for its lattice, in the DFT code (8 atoms): 49 s on 16 vCPUs (AMD EPYC).", "RPBE single point, with a search for lower electronic states, in the DFT code, 2 runs (96 atoms): 156 to 266 s each on 8 vCPUs (AMD EPYC).", "r²SCAN relaxation (224 atoms): 14 s on one H200.", "r²SCAN relaxation, 8 runs (224 atoms): 184 to 373 s each on 16 vCPUs (AMD EPYC, Intel Xeon).", "r²SCAN single point, with a search for lower electronic states, in the DFT code, 2 runs (224 atoms): 51 to 81 s each on one H200.", "r²SCAN single point, with a search for lower electronic states, in the DFT code, 7 runs (224 atoms): 54 to 87 s each on one H100.", "PBEsol single point, with a search for lower electronic states, in the DFT code, 5 runs (224 atoms): 30 to 47 s each on one H100.", "RPBE single point, with a search for lower electronic states, in the DFT code, 3 runs (224 atoms): 29 to 46 s each on one H100.", "RPBE single point, with a search for lower electronic states, in the DFT code, 2 runs (224 atoms): 33 to 40 s each on one H200.", "r²SCAN relaxation, 6 runs (224 atoms): 20 to 24 s each on one H100."]}